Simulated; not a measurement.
{"formula": "Ba2CeBe2P4", "space_group": "C2/m", "property": "effective masses", "method": {"name": "r²SCAN without spin–orbit coupling or phonons, as the bare bands' conductivity masses, averaged over each edge's carriers at 300 K", "program": "The DFT code and BoltzTraP2 26.3.1"}, "notes": ["A carrier's mass is the harmonic mean over directions.", "The distance to the next band is the least at one k-point, among the states within 0.1 eV of the edge.", "A density-of-states mass gives the effective density of states at 300 K, and can lie under the conductivity mass where a band isn't parabolic.", "Coordinates of k are in the reciprocal axes of the conventional cell.", "The remaining notes are on the crystal's structure and ground state.", "r²SCAN leaves the 4f electron of trivalent Ce at the Fermi level, which can make an insulator a metal. A partly filled 4f shell has several states in r²SCAN, and a calculation can end in one that is up to 0.1 eV per atom above the lowest."], "caution": "Some of these results are doubtful; see the notes after them.", "structure": {"cell": {"a": 14.923, "b": 4.001, "c": 7.459, "beta": 110.96}, "sites": [["Ba", "4i", 0.1367, 0, 0.5746], ["Ce", "2a", 0, 0, 0], ["Be", "4i", 0.3244, 0, 0.0224], ["P", "4i", 0.205, 0, 0.1506], ["P", "4i", 0.4734, 0, 0.238]], "relaxed_in": "r²SCAN", "starting_structure": "a calculated one from the Alexandria database"}, "values": {"electron_mass_mₑ": 9.6, "electron_masses_by_direction_mₑ": {"along b": 4.2, "at 5° from c": 21, "at 5° from the normal to the bc plane": 36}, "electron_density_of_states_mass_mₑ": 8.6, "effective_density_of_conduction_states_at_300_K_per_cm3": 6.3e+20, "conduction_bottom_at": "near k = (0.86, 0, 0.01)", "distance_to_the_next_conduction_band_eV": 0.01, "hole_mass_mₑ": 1.0, "hole_masses_by_direction_mₑ": {"at 5° from c": 0.85, "along b": 0.91, "at 5° from the normal to the bc plane": 1.6}, "hole_density_of_states_mass_mₑ": 1.8, "effective_density_of_valence_states_at_300_K_per_cm3": 6.2e+19, "valence_top_at": "near k = (0, 0.22, 0)", "distance_to_the_next_valence_band_eV": 0.26}, "ground_state": {"method": "r²SCAN", "program": "dft", "energy_above_hull_meV_per_atom": 44, "magnetic_order": "none"}, "notes_on_the_results": {"notes": ["The conduction band may be cerium's 4f, which r²SCAN misplaces.", "The remaining notes are on the crystal's structure and ground state.", "At its size, the gap in r²SCAN is typically 20 to 40% too narrow, by our tests, and can be under half the real one.", "Its Ce comes out tetravalent, with no moment, which is doubtful in a compound without N, O, F or Cl: in our tests Ce was trivalent in all 30 such compounds that had a gap and a measured structure, though most of their formulas ask for that. So the real crystal, if it exists, may have moments on Ce, and then a narrower gap or none, whatever the method's usual error."], "on_the_method": {"known_error": "We have no test on bands as narrow as its electrons', whose masses depend strongly on the functional, and whose real carriers often hop as small polarons."}}, "run_times": {"this_property": ["r²SCAN single point with band energies, 5 runs (9 atoms, 120 k-points): from 9 s (bands at 291 k-points) to 13 s (bands at 320 k-points) on 16 vCPUs (Intel Xeon), summing to 54 s.", "r²SCAN single point with band energies (9 atoms, 120 k-points, bands at 1 k-point): 16 s on 4 vCPUs (Intel Xeon).", "BoltzTraP2, band interpolation and Boltzmann transport (9 atoms, 10 bands, 597 irreducible k-points): 8 s on 4 vCPUs (AMD EPYC).", "Together these used 16 vCPU-minutes."]}}